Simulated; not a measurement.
{"formula": "NbVS2", "space_group": "Pnma", "property": "altermagnetism and spin splitting", "method": {"name": "r²SCAN", "program": "dft", "known_error": "Its classing of a given order agreed with a second analysis for all 137 antiferromagnets in our tests, so it is as sure as the calculated order and structure."}, "notes": ["In the calculated order, spins are opposed in all of the V–V pairs at 3.01 Å and in none at 3.25 Å. The real crystal's pattern can be another.", "The remaining notes are on the crystal's structure and ground state.", "Without a U, r²SCAN can turn an insulating sulfide or selenide with moments into a metal, as r²SCAN did GaV₄S₈ in our tests, though most such metals had no gap in HSE06 either.", "r²SCAN can give a metal moments that are too large, or that the real one lacks, and can choose the wrong order."], "structure": {"cell": {"a": 5.674, "b": 3.249, "c": 13.756}, "sites": [["Nb", "4c", 0.0959, 0.25, 0.1905], ["V", "4c", 0.0664, 0.25, 0.4119], ["S", "4c", 0.2445, 0.25, 0.5653], ["S", "4c", 0.2408, 0.25, 0.8136]], "relaxed_in": "r²SCAN", "starting_structure": "a calculated one from the Alexandria database"}, "values": {"is_altermagnet": false, "largest_spin_moment_within_a_sphere_μB": 1.34}, "ground_state": {"method": "r²SCAN", "program": "dft", "energy_above_hull_meV_per_atom": 153, "magnetic_order": "antiferromagnetic"}, "notes_on_the_results": {"notes": ["It isn't an altermagnet, since an inversion takes one spin's atoms to the other's, which makes the two spins' bands the same at every k-point. None of the orders that were searched is one."]}}